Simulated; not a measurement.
{"property": "formation energy and charge levels of a defect in a 2D semiconductor or insulator", "host": "monolayer SnSe (puckered)", "formula": "SnSe", "defect": "Pb on a site of Sn", "symbol": "Pb_Sn", "series": ["Atoms on a site of Sn, in monolayer SnSe, with what is put in changing", "Monolayers with Pb on the site of a cation, with the host changing"], "method": "Plane-wave PAW DFT in our DFT code, on a free-standing monolayer that repeats only in its plane, with no symmetry and no vibrations. r²SCAN+rVV10 made 74 rough relaxations in a cell of 48 sites at one k-point, from different sites, remade bonds, random moves and net spins, and from the lowest neutral shapes among 120 relaxations in a learned potential. The search had no starts from the learned potential PET-MAD. In 3,051 other cases its starts gave a neutral form over 0.1 eV (4% of a typical gap) below the other first starts' in 1.0%, and such a form of another defect in 2.4%. That test covered only neutral states. r²SCAN+rVV10 relaxed the lowest few at each charge in the main cell of 100 sites at Γ, and HSE06, which has no dispersion here, relaxed the lowest few of those, and each charge's shape at the next. r²SCAN+rVV10 also tried HSE06's lowest. rev-vdW-DF2 relaxed only r²SCAN+rVV10's lowest, or failing that HSE06's. Each of these three functionals has its own lattice, which is held. Forces were brought under 0.025 eV/Å. The charges from −2 to +2 were tried. The screened hybrid is a single point on HSE06's structure. It is r²SCAN with a share of exact exchange that follows the sheet's calculated screening, from 7% at short range to 100% at long range. Spin–orbit coupling is only in the values that name it, which are single points with any moment along the normal. Each listed charge's lowest state in the main cell was tested by our DFT code's search for lower electronic states. A charged cell is corrected to a lone defect by our own form of the dielectric-slab correction (after Komsa and others, Phys. Rev. X 4, 031044), with r²SCAN+rVV10's static polarisabilities and the far atoms' potentials.", "lab_check_and_known_error": "This kind missed its lab check for levels, sites and ionisation energies, and passed it for the type of doping. The levels were measured by tunnelling in Mo and W dichalcogenides on substrates, while these sheets are free, and are themselves uncertain by 0.1 to 0.35 eV. With spin–orbit shifts added, HSE06's one-electron levels missed 21 measured depths by 0.30 eV on average (14% of the gap, against a mark of 10%), mostly by being shallower, and ordered 87% of clearly different pairs rightly. Its charge transition levels missed 12 by 0.29 eV (15%), the screened hybrid's by 0.27 (14%), and both ordered only 55% rightly. HSE06 had the measured type of doping in 24 of 26 cases, and the site, shape or spin in 10 of 14, some of them measured on thicker crystals, and two hosts' ionisation energies missed by 3% on average. Before doubtful measurements were set aside those were 25 of 29, 10 of 15 and, for three hosts, 6%. No formation energy was checked against a measurement. In r²SCAN+rVV10, and mostly in Mo and W dichalcogenides, a cell about twice as large moved formation energies and levels by 0.02 eV on average (under 1% of the mean energy or gap), though a shallow carrier's can move by 0.2. In that functional VASP repeated 49 formation energies to 0.02 eV on average (0.7% of their mean size), and 99 levels to under 0.01 eV (0.3% of the gap). In 59 cases from across this kind, a search with three times the starts found an HSE06 state that was over 0.1 eV lower (4% of a typical gap) at 10 of 195 charges, by up to 0.85 eV, though at none in a Mo or W dichalcogenide.", "definitions": "A defect counts as named while its guests stay near their sites and no other atom leaves its own by most of a bond. Other defects of the same atoms, such as swaps, weren't searched in full. Charge transition levels are thermodynamic, between the lowest shapes and spins found at each charge, and include the weakly screened energy of charging a sheet in vacuum. Of the band gaps, only the screened hybrid's and G₀W₀'s have that energy too, so a level just beyond another method's edge (a negative depth) can be inside a free sheet's gap. The screened hybrid's depths can be a few tenths of an eV too large, as its gap is mostly wider than G₀W₀'s and lacks spin–orbit coupling. A substrate or a dielectric would narrow the gap, and make donors and acceptors shallower. A carrier spreads over the cell if its mean weight on the outer half of the atoms is over 60% of that on all. A charge that is only such a carrier isn't counted, and a method that doesn't hold a charge has no value for its levels. A defect that is positive at mid-gap acts as a donor, and one that is negative as an acceptor, while a neutral one may still be a deep trap. There two charges are given where a level lies within 0.1 eV, and a neutral defect's spread carrier counts as given up. The screening length is 2π times the in-plane polarisability. One-electron levels are Kohn–Sham eigenvalues above that method's valence band, aligned by the far atoms with no charge correction. They're among the ten bands on either side of the last filled one, less those that spread over the cell. Without spin or spin–orbit coupling each holds two electrons. HSE06's solid reservoirs have r²SCAN+rVV10's cells, which are scaled to its own minimum unless they hold layers, chains or molecules. In a limit that is rich in one of the host's elements, the monolayer sets the other's, and no further compound is considered. A method in which the monolayer is unstable against its elements has no such limits. Heights count from the bent sheet, and nearest atoms are in Å from the defect's middle, with z along the normal. Moments are Hirshfeld's. A small v is a vacancy.", "notes": ["At the charge +2, r²SCAN+rVV10 didn't hold a further hole at the defect.", "At the charge +1, r²SCAN+rVV10 didn't hold a further hole at the defect.", "At the charge -1, r²SCAN+rVV10 didn't hold a further electron at the defect.", "At the charge -2, r²SCAN+rVV10 didn't hold a further electron at the defect."], "host_values": {"lattice_constants_Å": {"HSE06": [4.196, 4.51], "r²SCAN+rVV10": [4.168, 4.492], "rev-vdW-DF2": [4.267, 4.393]}, "bonds_in_HSE06_Å": {"Sn–Se": [2.69, 2.82]}, "band_gap_eV": {"HSE06": 1.6, "screened hybrid": 2.19, "r²SCAN+rVV10": 1.39, "rev-vdW-DF2": 1.01, "r²SCAN+rVV10 with spin–orbit coupling": 1.3, "G₀W₀ from r²SCAN, on HSE06's structure": 2.22}, "valence_band_from_the_vacuum_eV": {"HSE06": -4.77, "screened hybrid": -5.08, "r²SCAN+rVV10": -4.65, "rev-vdW-DF2": -4.53, "r²SCAN+rVV10 with spin–orbit coupling": -4.64}, "static_screening_length_in_r²SCAN+rVV10_Å": 116.7, "carriers_trapped_by_the_perfect_sheet": {"about": "In the same cells and methods, the sheet with no defect was searched for a pair of holes or of electrons that traps itself, from joined atoms and broken bonds, and in HSE06 for a single carrier, from a few distortions. A positive depth means that they are lower trapped than in the band, and a negative one that the state is metastable. No barrier to trapping was calculated, and none of this was checked against a measurement.", "states": [{"carriers": "two electrons", "structure_in_HSE06": "Of the host's atoms, these have drawn together: Se–Sn from 3.37 to 2.87 Å, Se–Sn from 3.37 to 2.95 Å and Sn–Sn from 4.20 to 3.13 Å. Of the host's atoms, these have drawn apart: Se–Sn from 2.82 to 3.43 Å (×2). The sheet bends by 0.4 Å across the cell.", "transition": "(0/-2)", "below_the_conduction_band_eV": {"HSE06": -0.22, "screened hybrid": 0.1, "r²SCAN+rVV10": -0.31}}]}, "formation_energy_eV_per_formula_unit": {"HSE06": -0.79, "r²SCAN+rVV10": -0.65, "rev-vdW-DF2": -0.69}}, "formation_energy_when_neutral_eV": {"from fcc Pb and α-Sn": {"HSE06": -0.31, "r²SCAN+rVV10": -0.31, "rev-vdW-DF2": -0.12}, "on the two limits": "They are lower bounds, since a guest's own compounds with the host's elements may form first, which can raise them by several eV.", "Sn-rich, with Pb from fcc Pb": {"HSE06": -0.31, "r²SCAN+rVV10": -0.31, "rev-vdW-DF2": -0.12}, "Se-rich, with Pb from fcc Pb": {"HSE06": -1.1, "r²SCAN+rVV10": -0.97, "rev-vdW-DF2": -0.81}}, "charge_with_the_Fermi_level_at_mid_gap": {"HSE06": "0", "screened hybrid": "0", "r²SCAN+rVV10": "0", "rev-vdW-DF2": "0"}, "charges_stable_within_the_gap": {"HSE06": [0], "screened hybrid": [0]}, "charge_transition_levels": [], "agreement_of_the_methods": "HSE06, r²SCAN+rVV10 and rev-vdW-DF2 agree on the sign of the formation energy from the elements, and span 0.19 eV, or 61% of the largest. HSE06, screened hybrid, r²SCAN+rVV10 and rev-vdW-DF2 agree on its charge at mid-gap.", "states": [{"charge": 0, "method": "HSE06", "net_spin_μB": 0, "structure": "One Pb lies 0.06 Å sideways from a site of Sn, with 3 Se at 2.78 and 2.92 (×2) Å.", "Bader_charges_e": ["Pb +0.92"], "one_electron_levels_in_the_gap_eV": {"HSE06": [], "r²SCAN+rVV10 with spin–orbit coupling": []}, "nearest_atoms": ["Pb 0.00 0.00 1.46", "Se 0.00 0.33 -1.30", "Se -2.16 -1.96 1.28", "Se 2.15 -1.96 1.28", "Se 2.09 2.58 1.23", "Se -2.09 2.58 1.23", "Sn -2.11 -2.31 -1.38"]}], "run_times": ["r²SCAN+rVV10 single point in our DFT code (48 atoms): 23 s on 4 vCPUs (AMD EPYC).", "r²SCAN+rVV10 rough relaxations of the search, up to eight in turn, in our DFT code, 16 runs (48 atoms): 47 to 1,302 s each on 4 vCPUs (AMD EPYC 9755).", "relaxations with a learned potential, and not DFT (48 atoms): 5 s on one shared H100.", "r²SCAN+rVV10 single point in our DFT code, 3 runs (100 atoms): 43 to 152 s each on 16 vCPUs (AMD EPYC, Intel Xeon Platinum 8488C).", "r²SCAN+rVV10 relaxation in our DFT code, 7 runs (100 atoms): 130 to 390 s each on 16 vCPUs (AMD EPYC 9755).", "HSE06 single point in our DFT code (100 atoms): 12 s on one H200.", "HSE06 relaxation in our DFT code (100 atoms): 17 s on one H100.", "HSE06 search for a lower electronic state in our DFT code (100 atoms): 44 s on one H100.", "r²SCAN+rVV10 search for a lower electronic state in our DFT code (100 atoms): 366 s on 16 vCPUs (Intel Xeon Platinum 8375C).", "screened hybrid single point in our DFT code (100 atoms): 36 s on one H200.", "screened hybrid single point with a search for a lower electronic state in our DFT code (100 atoms): 52 s on one H100.", "rev-vdW-DF2 single point in our DFT code (100 atoms): 33 s on 16 vCPUs (AMD EPYC).", "rev-vdW-DF2 relaxation with a search for a lower electronic state in our DFT code (100 atoms): 120 s on 16 vCPUs (Intel Xeon 6975P-C).", "r²SCAN+rVV10 spin–orbit single point in our DFT code (100 atoms): 15 s on one H200.", "r²SCAN+rVV10 spin–orbit single point with a search for a lower electronic state in our DFT code (100 atoms): 14 s on one H100."]}